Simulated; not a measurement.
{"material": "amorphous BeO on GaN", "family": "amorphous insulators on GaN and silicon carbide", "design": {"channel": "GaN", "host": "Be", "guest": null, "share": 0.4, "nitrogen": 0}, "what": "one cell of amorphous BeO", "formula": "Be76O76", "method": "Quenched from the melt with the learned potential PET-MAD, which also gave the vibrations, and relaxed with its cell in r²SCAN (our DFT code). The gap with vibrations is from one snapshot, so its difference from the gap at rest is noisy. A gap is at Γ. It passes over one filled level for every 20 anions, and up to as many empty ones that are spread over fewer than ten atoms. The optical permittivity is from r²SCAN in VASP.", "check_against_measurements": {"summary": "Barriers for holes were compared with 18 photoemission values from three groups, mostly of simple oxides on GaN. A change of insulator within one group's values was 0.63 eV off, against 1.03 eV for predicting no change, but among the metal oxides alone it was hardly better than predicting no change. Barriers for electrons failed the same check (1.6 eV off, no better than no change), and oxynitrides, the interface's own dipole and the other properties are unchecked.", "properties": {"barrier for holes": {"bar": "missed, with an error in a change of 0.63 eV, where 0.5 was allowed and predicting no change gives 1.03", "least_change_taken_as_resolved": "0.65 eV"}}, "failed": {"barrier for electrons": "an error in a change of 1.63 eV, against a bar of 0.50 and 1.60 for predicting no change"}}, "known_limit": "Against 12 measured cases on GaN and SiC, ten of this method's conduction edges were within about 0.8 eV, as often high as low. MgO's was about 3 eV too low, and that of an oxide of Al and Ti 1.5 eV too high. So a change in the barrier for electrons between insulators was no better than predicting none.", "caveats": ["By our own rule, a cell is partly crystallised if its cations' strongest Bragg peak is over half a perfect crystal's. Glassy ones have 0.15 to 0.4 of it, and some lie between.", "The hybrid's gaps of these glasses can miss those of real films by about 2 eV either way. Silica's is 9.9 eV against a measured 8.9 (Afanas'ev and Stesmans, 2000), and MgO's barriers on GaN are 2.3 eV for holes and 0.1 for electrons, against a measured 1.2 and 2.8 (Supardan and colleagues, 2019)."], "quench_ps": 15.3, "partly_crystallised": false, "density_g_cm3": 2.444, "optical_permittivity_zz": 2.689, "gap_ev": {"r2scan": 5.874, "hse06": 7.022, "dielectric_dependent_pbe0": 8.994, "dielectric_dependent_pbe0_with_vibrations": 8.658}, "cations": {"Be": {"anions_around": 3.658, "median_bond_angstrom": 1.621}}, "largest_force_left_ev_angstrom": 0.043, "structure_from_learned_potential": {"lattice_angstrom": [[10.891, 0.0, 0.0], [0.0, 10.891, 0.0], [0.0, 0.0, 10.891]], "sites_fractional": [["Be", 0.8207, 0.8742, 0.911], ["Be", 0.5101, 0.4674, 0.4986], ["Be", 0.4938, 0.1227, 0.9068], ["O", 0.6793, 0.367, 0.1669], ["O", 0.4206, 0.2609, 0.9367], ["O", 0.8027, 0.2749, 0.7265], ["Be", 0.7692, 0.3069, 0.2684], ["Be", 0.0328, 0.2991, 0.5537], ["O", 0.8987, 0.3457, 0.9208], ["Be", 0.0168, 0.6839, 0.3414], ["Be", 0.0079, 0.7552, 0.6871], ["O", 0.6629, 0.6284, 0.9316], ["O", 0.467, 0.4809, 0.8573], ["O", 0.1015, 0.7617, 0.7895], ["Be", 0.7827, 0.0649, 0.5822], ["O", 0.6588, 0.348, 0.9237], ["O", 0.2775, 0.7743, 0.1574], ["Be", 0.1563, 0.1191, 0.4766], ["Be", 0.6075, 0.6972, 0.5713], ["Be", 0.2248, 0.9407, 0.5904], ["Be", 0.3026, 0.7425, 0.016], ["O", 0.5091, 0.8526, 0.1854], ["Be", 0.1052, 0.1115, 0.7072], ["Be", 0.7906, 0.8557, 0.6749], ["Be", 0.6361, 0.7536, 0.826], ["Be", 0.881, 0.7477, 0.5351], ["O", 0.7362, 0.7966, 0.2648], ["Be", 0.7546, 0.091, 0.9424], ["O", 0.7929, 0.8086, 0.032], ["Be", 0.37, 0.5193, 0.0731], ["O", 0.2452, 0.1338, 0.3642], ["Be", 0.8917, 0.5081, 0.6541], ["O", 0.9488, 0.2914, 0.4407], ["Be", 0.6562, 0.1125, 0.403], ["O", 0.4157, 0.6903, 0.3085], ["Be", 0.8959, 0.4335, 0.4267], ["Be", 0.6987, 0.4698, 0.4658], ["O", 0.036, 0.4227, 0.6306], ["Be", 0.3632, 0.3549, 0.6609], ["Be", 0.775, 0.8834, 0.1459], ["O", 0.6354, 0.0912, 0.875], ["O", 0.335, 0.6415, 0.743], ["O", 0.4092, 0.4814, 0.602], ["Be", 0.0004, 0.0685, 0.9306], ["Be", 0.1522, 0.7905, 0.2189], ["Be", 0.1695, 0.9121, 0.8441], ["O", 0.5963, 0.6388, 0.7159], ["O", 0.7405, 0.7689, 0.5589], ["O", 0.8642, 0.0074, 0.9155], ["Be", 0.7788, 0.0879, 0.1844], ["O", 0.2732, 0.8087, 0.5552], ["O", 0.8964, 0.3494, 0.1736], ["Be", 0.5372, 0.9761, 0.1069], ["O", 0.4279, 0.658, 0.0392], ["O", 0.679, 0.9603, 0.3989], ["O", 0.9558, 0.64, 0.614], ["O", 0.7303, 0.1814, 0.5233], ["Be", 0.985, 0.9344, 0.505], ["Be", 0.8602, 0.1743, 0.4323], ["O", 0.4272, 0.2358, 0.6268], ["Be", 0.8211, 0.8887, 0.3478], ["O", 0.5513, 0.8619, 0.8374], ["Be", 0.5235, 0.5988, 0.3447], ["Be", 0.1224, 0.2089, 0.0987], ["O", 0.2595, 0.3718, 0.7578], ["Be", 0.166, 0.0025, 0.0853], ["Be", 0.248, 0.7176, 0.8222], ["O", 0.3575, 0.0173, 0.5573], ["O", 0.1697, 0.7089, 0.3431], ["O", 0.9362, 0.8062, 0.4093], ["Be", 0.0559, 0.5485, 0.5343], ["O", 0.5984, 0.5857, 0.4712], ["O", 0.7752, 0.1789, 0.0587], ["Be", 0.3949, 0.8724, 0.5124], ["Be", 0.1542, 0.5208, 0.9721], ["O", 0.6052, 0.3633, 0.5288], ["Be", 0.3811, 0.1866, 0.073], ["O", 0.3782, 0.2713, 0.1991], ["O", 0.4373, 0.0436, 0.7869], ["O", 0.193, 0.659, 0.9599], ["Be", 0.7001, 0.58, 0.7988], ["O", 0.1263, 0.9768, 0.473], ["O", 0.5232, 0.8173, 0.5358], ["Be", 0.525, 0.2414, 0.5208], ["Be", 0.5743, 0.461, 0.1941], ["Be", 0.9025, 0.2622, 0.0475], ["Be", 0.1294, 0.4264, 0.7436], ["Be", 0.3879, 0.3979, 0.2553], ["O", 0.2362, 0.1266, 0.108], ["O", 0.7763, 0.4385, 0.3406], ["O", 0.1921, 0.5869, 0.5427], ["Be", 0.3979, 0.1013, 0.6647], ["O", 0.0715, 0.5083, 0.1121], ["O", 0.1196, 0.1931, 0.5874], ["O", 0.3496, 0.9332, 0.3517], ["O", 0.4898, 0.4514, 0.3333], ["O", 0.6021, 0.6099, 0.2146], ["O", 0.3036, 0.841, 0.8887], ["Be", 0.2861, 0.6472, 0.2632], ["Be", 0.3013, 0.576, 0.6261], ["O", 0.6968, 0.9739, 0.6525], ["O", 0.1076, 0.9678, 0.9621], ["O", 0.7662, 0.1704, 0.3058], ["Be", 0.0251, 0.3957, 0.191], ["O", 0.4991, 0.4548, 0.0706], ["O", 0.8947, 0.0443, 0.4928], ["Be", 0.0618, 0.6654, 0.8896], ["O", 0.013, 0.7436, 0.1885], ["O", 0.9379, 0.8631, 0.6299], ["Be", 0.3339, 0.3752, 0.8843], ["Be", 0.9187, 0.25, 0.804], ["Be", 0.2007, 0.434, 0.1378], ["Be", 0.6281, 0.8982, 0.2724], ["Be", 0.2077, 0.9829, 0.3433], ["O", 0.6698, 0.9918, 0.1576], ["Be", 0.5283, 0.5704, 0.9685], ["Be", 0.2581, 0.207, 0.2399], ["O", 0.8768, 0.9655, 0.2205], ["Be", 0.6465, 0.8879, 0.5272], ["O", 0.2987, 0.5096, 0.2099], ["O", 0.8108, 0.4475, 0.5545], ["Be", 0.7414, 0.3106, 0.597], ["Be", 0.3875, 0.0682, 0.418], ["Be", 0.6918, 0.2939, 0.0468], ["Be", 0.5207, 0.3715, 0.9416], ["O", 0.265, 0.4352, 0.0019], ["O", 0.8255, 0.593, 0.1454], ["Be", 0.8006, 0.4609, 0.1926], ["Be", 0.2148, 0.7105, 0.4796], ["Be", 0.6011, 0.9902, 0.7791], ["O", 0.0735, 0.5032, 0.8504], ["Be", 0.4199, 0.9078, 0.8392], ["Be", 0.7296, 0.667, 0.2193], ["O", 0.1273, 0.9409, 0.2191], ["Be", 0.972, 0.6244, 0.1066], ["O", 0.9918, 0.5463, 0.3982], ["O", 0.1749, 0.9883, 0.7191], ["Be", 0.4961, 0.7036, 0.1659], ["O", 0.5147, 0.1432, 0.4172], ["Be", 0.7703, 0.3637, 0.8371], ["O", 0.9347, 0.6311, 0.9593], ["Be", 0.9312, 0.4924, 0.8884], ["O", 0.7759, 0.7953, 0.8017], ["Be", 0.3836, 0.8317, 0.2591], ["O", 0.1421, 0.3126, 0.1972], ["O", 0.0076, 0.1678, 0.044], ["O", 0.8195, 0.5061, 0.7848], ["Be", 0.4616, 0.5696, 0.7426], ["O", 0.4602, 0.0678, 0.0422], ["O", 0.0188, 0.1559, 0.806], ["Be", 0.9923, 0.8908, 0.2036], ["Be", 0.794, 0.6687, 0.0029]]}, "structure_after_r2scan": {"lattice_angstrom": [[11.017, -0.102, 0.119], [-0.102, 10.817, 0.006], [0.119, 0.006, 10.841]], "sites_fractional": [["Be", 0.821, 0.8734, 0.9115], ["Be", 0.5096, 0.4635, 0.4959], ["Be", 0.4951, 0.1226, 0.9086], ["O", 0.6769, 0.3678, 0.1686], ["O", 0.4196, 0.2599, 0.9365], ["O", 0.8044, 0.274, 0.7267], ["Be", 0.7661, 0.307, 0.2688], ["Be", 0.0316, 0.3009, 0.5513], ["O", 0.8975, 0.3461, 0.9198], ["Be", 0.0172, 0.6849, 0.3419], ["Be", 0.0103, 0.7571, 0.6876], ["O", 0.6631, 0.627, 0.9342], ["O", 0.4657, 0.4798, 0.8578], ["O", 0.1054, 0.7633, 0.7865], ["Be", 0.7885, 0.0659, 0.5837], ["O", 0.6578, 0.3495, 0.9241], ["O", 0.279, 0.7747, 0.1577], ["Be", 0.1389, 0.1198, 0.4706], ["Be", 0.6133, 0.6911, 0.5756], ["Be", 0.2245, 0.9413, 0.5841], ["Be", 0.3034, 0.7428, 0.0154], ["O", 0.511, 0.8529, 0.1876], ["Be", 0.1071, 0.1145, 0.7055], ["Be", 0.7937, 0.8544, 0.6763], ["Be", 0.6371, 0.7521, 0.8301], ["Be", 0.884, 0.7469, 0.5358], ["O", 0.735, 0.7951, 0.2667], ["Be", 0.7529, 0.0906, 0.9436], ["O", 0.7934, 0.8069, 0.033], ["Be", 0.3697, 0.5187, 0.0739], ["O", 0.2085, 0.1431, 0.3521], ["Be", 0.8923, 0.5083, 0.6541], ["O", 0.9486, 0.2946, 0.4393], ["Be", 0.6623, 0.1104, 0.4064], ["O", 0.412, 0.6935, 0.3143], ["Be", 0.8953, 0.4345, 0.4261], ["Be", 0.6983, 0.4689, 0.4672], ["O", 0.0343, 0.4227, 0.6312], ["Be", 0.3592, 0.351, 0.6592], ["Be", 0.7762, 0.8833, 0.1465], ["O", 0.6362, 0.0915, 0.8765], ["O", 0.3378, 0.6414, 0.7408], ["O", 0.4083, 0.4777, 0.6002], ["Be", 0.9982, 0.0685, 0.9284], ["Be", 0.1531, 0.7933, 0.2178], ["Be", 0.1712, 0.9146, 0.8406], ["O", 0.5992, 0.6335, 0.718], ["O", 0.7446, 0.7664, 0.5598], ["O", 0.8612, 0.0084, 0.9151], ["Be", 0.7801, 0.0889, 0.1838], ["O", 0.2744, 0.8062, 0.558], ["O", 0.8935, 0.3513, 0.1716], ["Be", 0.5396, 0.9789, 0.1109], ["O", 0.4278, 0.6585, 0.039], ["O", 0.6802, 0.9576, 0.4028], ["O", 0.9596, 0.6411, 0.6137], ["O", 0.7351, 0.1806, 0.5245], ["Be", 0.9867, 0.9349, 0.5045], ["Be", 0.863, 0.1754, 0.4302], ["O", 0.4219, 0.2318, 0.6245], ["Be", 0.8227, 0.8845, 0.3479], ["O", 0.5527, 0.8598, 0.8412], ["Be", 0.5191, 0.6006, 0.3466], ["Be", 0.1197, 0.2117, 0.091], ["O", 0.2572, 0.3695, 0.7586], ["Be", 0.1633, 0.0049, 0.0791], ["Be", 0.2507, 0.7189, 0.8201], ["O", 0.3697, 0.0069, 0.5575], ["O", 0.1679, 0.7127, 0.3447], ["O", 0.9355, 0.8064, 0.4084], ["Be", 0.0585, 0.5479, 0.5334], ["O", 0.5992, 0.5848, 0.4701], ["O", 0.7733, 0.1807, 0.0585], ["Be", 0.4031, 0.8605, 0.5521], ["Be", 0.1551, 0.5214, 0.9698], ["O", 0.6044, 0.3605, 0.5278], ["Be", 0.3781, 0.1857, 0.0744], ["O", 0.3708, 0.272, 0.2014], ["O", 0.4407, 0.0422, 0.7884], ["O", 0.1935, 0.6607, 0.9584], ["Be", 0.7019, 0.5785, 0.8011], ["O", 0.1279, 0.973, 0.4748], ["O", 0.5292, 0.8119, 0.5508], ["Be", 0.5228, 0.2398, 0.5204], ["Be", 0.571, 0.4605, 0.1939], ["Be", 0.901, 0.2629, 0.0465], ["Be", 0.1287, 0.424, 0.7428], ["Be", 0.3816, 0.3983, 0.259], ["O", 0.2323, 0.1311, 0.0975], ["O", 0.7763, 0.4387, 0.3417], ["O", 0.1957, 0.583, 0.5406], ["Be", 0.3974, 0.0964, 0.6668], ["O", 0.0702, 0.5116, 0.1115], ["O", 0.1148, 0.1951, 0.5849], ["O", 0.3454, 0.9549, 0.3307], ["O", 0.4839, 0.4514, 0.3358], ["O", 0.5974, 0.6111, 0.2141], ["O", 0.3045, 0.8431, 0.888], ["Be", 0.2856, 0.65, 0.2642], ["Be", 0.3032, 0.5731, 0.6244], ["O", 0.7028, 0.9725, 0.6554], ["O", 0.1039, 0.9679, 0.9577], ["O", 0.7685, 0.17, 0.306], ["Be", 0.0215, 0.3968, 0.1892], ["O", 0.4973, 0.4539, 0.0718], ["O", 0.8989, 0.0455, 0.491], ["Be", 0.0647, 0.6672, 0.8888], ["O", 0.0144, 0.743, 0.1881], ["O", 0.9395, 0.8638, 0.6315], ["Be", 0.3337, 0.3748, 0.8843], ["Be", 0.9185, 0.2493, 0.8025], ["Be", 0.1977, 0.4381, 0.1377], ["Be", 0.6295, 0.8962, 0.2749], ["Be", 0.2059, 0.9959, 0.3334], ["O", 0.6723, 0.9915, 0.1588], ["Be", 0.5286, 0.5696, 0.9701], ["Be", 0.2452, 0.2127, 0.2353], ["O", 0.878, 0.9641, 0.2191], ["Be", 0.6516, 0.8855, 0.5323], ["O", 0.2965, 0.511, 0.2113], ["O", 0.8092, 0.449, 0.5558], ["Be", 0.744, 0.3089, 0.5984], ["Be", 0.4102, 0.0487, 0.4205], ["Be", 0.6903, 0.295, 0.0472], ["Be", 0.5197, 0.3703, 0.9408], ["O", 0.2641, 0.4376, 0.0013], ["O", 0.8227, 0.5937, 0.1452], ["Be", 0.7992, 0.4611, 0.1928], ["Be", 0.2178, 0.7091, 0.4782], ["Be", 0.6067, 0.9886, 0.7813], ["O", 0.0749, 0.5032, 0.8495], ["Be", 0.424, 0.9079, 0.8441], ["Be", 0.7258, 0.6656, 0.2196], ["O", 0.126, 0.9418, 0.2131], ["Be", 0.9719, 0.6255, 0.106], ["O", 0.993, 0.5464, 0.3985], ["O", 0.1812, 0.9942, 0.716], ["Be", 0.4943, 0.7053, 0.1665], ["O", 0.5226, 0.1391, 0.4184], ["Be", 0.7716, 0.3633, 0.8378], ["O", 0.9363, 0.6323, 0.9585], ["Be", 0.9329, 0.4932, 0.8879], ["O", 0.776, 0.7933, 0.803], ["Be", 0.3819, 0.8397, 0.2578], ["O", 0.1362, 0.3154, 0.1908], ["O", 0.0041, 0.1685, 0.0421], ["O", 0.8209, 0.5072, 0.7862], ["Be", 0.4621, 0.5683, 0.7434], ["O", 0.462, 0.0689, 0.0467], ["O", 0.0177, 0.1565, 0.8038], ["Be", 0.9928, 0.8907, 0.1999], ["Be", 0.7952, 0.6668, 0.0038]]}, "run_times": ["r²SCAN and HSE06 on the channel's crystal in our DFT code (4 atoms): 11 s on 16 vCPUs (Intel Xeon).", "melt, quench and vibrations of the glass with PET-MAD, 6 runs (152 atoms): 3,662 to 5,825 s each on 4 vCPUs (AMD EPYC).", "r²SCAN relaxation of the glass in our DFT code, 6 runs (152 atoms): 61 to 230 s each on 16 vCPUs (AMD EPYC, Intel Xeon).", "levels of the glass in our DFT code, once with HSE06 and twice with dielectric-dependent PBE0, 6 runs (152 atoms): 126 to 235 s each on 16 vCPUs (AMD EPYC, Intel Xeon).", "melt and quench of the insulator on the channel with PET-MAD, 10 runs (337 atoms): 764 to 3,295 s each on 16 vCPUs (AMD EPYC, Intel Xeon).", "r²SCAN relaxation of the stack in our DFT code, 10 runs (427 atoms): 246 to 513 s each on 16 vCPUs (AMD EPYC, Intel Xeon)."]}